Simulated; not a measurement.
{"fragment": "Cl2", "formula": "Cl2", "face": "C49-TiSi₂(021)", "about": "Part of a network of reactions for the thermal atomic layer deposition of TiSi2 on itself. The slab was cut from the crystal at rev-vdW-DF2's lattice (a = 3.537, b = 13.585, c = 3.572 Å), and is 8.6 Å thick, with its lowest 56% of atoms held and Si outermost. In rev-vdW-DF2 it had the lowest surface energy, by only 0.1%, of 34 endings of 9 low-index faces that aren't polar, each in its smallest cell, at chemical potentials midway between those of the film's equilibria with its two neighbouring solids. In rev-vdW-DF2's tests of this slab with Cl, CO and an adatom, a finer k-mesh than the energies' moved an energy of adsorption by up to 0.010 eV (0.7%), a wider cell (where the site was the same) by 0.01 eV (0.8%), and more held layers by 0.04 eV (3.3%), where the percentages are of those energies' mean size. By rev-vdW-DF2's static energies this ending would take up more Si even at the film's Si-poor limit, so a lone fragment here binds to a face that would probably be partly covered. The solid TiSi2 of a cycle's reactions is the usual form, against which this one's static energy is -0.015 eV an atom in rev-vdW-DF2. The film is taken to be this form of the crystal, though it may grow in another, or be amorphous.", "method": "Plane-wave PAW DFT. rev-vdW-DF2 made the structures and vibrations, from starts that learned potentials proposed, and r²SCAN+rVV10, optB88-vdW and RPBE are single points on those structures. optB88-vdW is close kin to rev-vdW-DF2, so their agreement shows little, and RPBE has no dispersion, so it binds large fragments too weakly. A star marks what is adsorbed. Each fragment is alone in its cell on a clean face, where a film that grows is crowded and rough. Energies are electronic, with no zero-point energy unless they say so. The slab is Ti30Si60, with its lowest 50 atoms held, in a cell of 1.36 nm² by 25 Å, with a dipole correction. Its k-mesh is 2×2 shifted for structures and 3×3 for energies, which are extrapolated from a Gaussian smearing of 0.2 eV. Each energy had a search for lower electronic states. rev-vdW-DF2's also tested for a magnet, and the other methods have spin only where it found one. Free molecules and solids were relaxed in rev-vdW-DF2 too, in cells and meshes of their own, and each method has one cutoff for them and the slab. Atoms count as bonded within 1.22 times the sum of their covalent radii plus 0.1 Å, and hollows of different stacking aren't told apart. Wavenumbers are with the slab held still, so by the reduced mass the stretch of a bond to one of its atoms is too low, by up to about half where that atom is much the lighter.", "search": "The learned potential PET-MAD relaxed 40 starts, which were made by docking it at random sites. It then tried 16 changes to the lowest. Another learned potential relaxed 48 more starts. DFT relaxed 2 of the proposed structures.", "known_errors": ["Against 9 binding energies of H, O and small molecules on Ru, Rh and Ir, derived from measurements, the mean absolute error was 0.33 eV (29% of the mean size) in rev-vdW-DF2, 0.49 (43%) in r²SCAN+rVV10, 0.33 (29%) in optB88-vdW and 0.29 (25%) in RPBE. In rev-vdW-DF2, all of them were too strong. RPBE's error is mostly that of NH₃ and two alkanes, which it binds too weakly or not at all. In rev-vdW-DF2, 7 differences between them of over 0.2 eV (0.61 on average) were 25% off, and 100% had the right sign. So rev-vdW-DF2 missed our pass mark (0.2 eV and 25%, with differences under 50% off and 85% right in sign). Trends between faces are barely tested. No measured case had a halogen, a precursor or a large ligand, or was on Mo or a compound.", "A random 75 early fragments were searched again, about three times as hard and from another seed. In rev-vdW-DF2 that found a state over 0.1 eV lower (3% of a mean formation energy) in 6 of them, by at most 0.8 eV. The larger ones among them had had about 50 to 65 starts on PET-MAD, where later ones have 112."], "first_starts_that_became_something_else_on_PET-MAD": {"2 Cl*": 39}, "outcome": "No minimum was found in which it stays whole. In rev-vdW-DF2 the lowest of its starts relaxed to 2 Cl*.", "run_times": ["a search for a fragment's poses with the learned potential PET-MAD (92 atoms): 413 s on 16 vCPUs (Intel Xeon).", "relaxations with a learned potential, and not DFT (92 atoms): 7 s on one shared H100.", "rev-vdW-DF2 relaxation of a slab, 3 runs (90 to 92 atoms): 52 to 256 s each on 16 vCPUs (AMD EPYC, Intel Xeon).", "rev-vdW-DF2 single point on a slab, with a search for lower electronic states, 2 runs (90 atoms): 31 to 283 s each on 16 vCPUs (AMD EPYC, Intel Xeon).", "r²SCAN+rVV10 single point on a slab, with a search for lower electronic states (90 atoms): 119 s on 16 vCPUs (AMD EPYC).", "optB88-vdW single point on a slab, with a search for lower electronic states (90 atoms): 33 s on 16 vCPUs (AMD EPYC).", "RPBE single point on a slab, with a search for lower electronic states (90 atoms): 44 s on 16 vCPUs (AMD EPYC)."]}